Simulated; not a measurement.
{"formula": "Ba4SrAg2", "space_group": "P2_1/m", "property": "orbital make-up of the electronic states", "method": {"name": "r²SCAN, with Löwdin's projections of the states", "program": "our DFT code", "known_error": "In our tests on 61 crystals, our DFT code and VASP agreed within 0.05 eV on a centre and 1 point on a share nine times in ten, but another choice of orbitals often changes a share by 10 to 60% of itself, and typically moves a centre by 0.1 eV, or by 0.3 for an early metal's d and 0.7 for a metal's p."}, "notes": ["Our DFT code projects the states on free atoms' orbitals, made orthogonal by Löwdin's method, and our own script averages over energy, so counts and shares are approximate.", "A shell's centre is the mean energy of the middle 80% of its filled states, over all its element's atoms, and its marks are the means around their 10% and 90% points. Its count includes its share of the bonds, so a formally empty shell has one too.", "Energies are from the Fermi level, and states are counted down to −12 eV, or −17 for Ba 5p. A shell may have gaps between its marks, so its centre is a mean and needn't be a level. Weight in a distant band can pull a mark far out, and the centre too.", "Densities of states are of both spins, and are converged to about 5%, except beside narrow peaks and in dips. Those at the Fermi level are averaged over about 0.1 eV, so beside a steep edge they take in its tail.", "The rest of the states lies in shells that aren't named, such as most elements' outer s, or in no orbital, as between the atoms. Most metals' empty p shells aren't projected on, so their neighbours' counts and shares take in part of that weight.", "The empty d shells of Ba and Sr are projected on for the shares, and not for the counts.", "The d shells of Ba and Sr are wide enough to take in part of the neighbours' states, so their weight at the Fermi level can be too high.", "These states are calculated without spin–orbit coupling, which would split Ba 5p.", "The remaining notes are on the crystal's structure and ground state.", "r²SCAN can give a metal moments that are too large, or that the real one lacks, and can choose the wrong order."], "structure": {"cell": {"a": 8.521, "b": 7.727, "c": 11.169, "beta": 113.64}, "sites": [["Ba", "2e", 0.17, 0.25, 0.0004], ["Ba", "2e", 0.743, 0.25, 0.2008], ["Ba", "4f", 0.2249, 0.5004, 0.44], ["Sr", "2e", 0.5464, 0.25, 0.7943], ["Ag", "2e", 0.1355, 0.25, 0.6674], ["Ag", "2e", 0.4611, 0.25, 0.3283]], "relaxed_in": "r²SCAN", "starting_structure": "a calculated one from the Alexandria database"}, "values": {"filled_shells": {"Ba 5p": {"electrons_per_atom": 6.0, "centre_eV": -14.66, "lower_mark_eV": -14.9, "upper_mark_eV": -14.3}, "Ag 4d": {"electrons_per_atom": 9.9, "centre_eV": -4.95, "lower_mark_eV": -5.1, "upper_mark_eV": -4.8}}, "states_at_the_fermi_level_per_eV_per_atom": 0.91, "mean_states_per_eV_per_atom_in_ranges_from_the_fermi_level": {"−1.5 to 0 eV": 0.68, "−0.3 to 0 eV": 0.86, "0 to 0.3 eV": 1.06, "0 to 1.5 eV": 1.45}, "shares_at_the_fermi_level_percent": {"Ba 5d": 64, "Sr 4d": 11, "Ag 4d": 1, "the rest": 24}, "states_at_the_fermi_level_per_eV_per_atom_of_its_element": {"Ba 5d": 1.02, "Sr 4d": 0.68, "Ag 4d": 0.026}}, "ground_state": {"method": "r²SCAN", "program": "our DFT code", "energy_above_hull_meV_per_atom": 57, "magnetic_order": "ferromagnetic"}, "notes_on_the_results": {"notes": ["Within 1.5 eV of the Fermi level the density of states, per eV and atom and averaged over about 0.1 eV, is highest (1.77) at +1.05 eV. Within 1.5 eV of the Fermi level it is lowest (0.43) at −1.15 eV."]}, "run_times": {"this_property": ["Our DFT code, r²SCAN single point with density of states, 2 runs (14 atoms, 100 k-points, 567-point k-mesh for the density of states, spin-polarised): 17 to 23 min each on 16 vCPUs (Intel Xeon).", "Of these, the runs added for the analysis of the shells (methods run: r²SCAN) used 4.5 vCPU-hours.", "Of these, the runs added for the analysis of the Fermi level (methods run: r²SCAN) used 6.1 vCPU-hours.", "A calculation may also rest on runs that weren't added for it."]}}